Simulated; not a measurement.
{"formula": "BaAg2MgF6", "space_group": "P2_1/c", "property": "relaxed structure and formation energy", "method": {"name": "r²SCAN", "program": "dft", "known_error": "On oxides and halides in our tests, it missed measured formation enthalpies by 0.07 eV per atom and volumes by 1% on average. Its competing phases and elements may have used any of our builds. Put on one zero, their energies agreed within 0.13 meV per atom in nine of ten, but about one magnetic run in fifty ended in another state."}, "notes": ["A learned potential took the relaxation's first steps, and DFT finished it. No distortion of lower symmetry was looked for, except any that an order of spins or orbitals brings, so the crystal may be unstable against one.", "The hull is built from a list of measured and predicted phases of these elements, in the same method. Most of those were relaxed by a learned potential and then loosely by DFT, which in a few left the potential's cell as it was.", "In our tests the cohesive energies of 22 transition metals missed by 0.4 eV per atom on average, and a compound carries its elements' errors in proportion.", "A label such as F1 counts that element's sites, in the structure's order.", "The formation energy is relative to fcc Ag, bcc Ba, hcp Mg and F₂ molecules.", "Our list of phases has no other structure of this formula, so none was compared.", "r²SCAN puts Cu's and Ag's filled d levels too high, so such a compound's gap is typically 1 to 2 eV too narrow, and can close."], "structure": {"cell": {"a": 5.823, "b": 6.224, "c": 10.258, "beta": 125.16}, "sites": [["Ag", "4e", 0.2503, 0.045, 0.7374], ["Ba", "2a", 0, 0, 0], ["Mg", "2d", 0.5, 0, 0.5], ["F", "4e", 0.1666, 0.1056, 0.2892], ["F", "4e", 0.2499, 0.6509, 0.0376], ["F", "4e", 0.4542, 0.2371, 0.1005]], "relaxed_in": "r²SCAN", "before_relaxation": {"source": "a calculated one from the Alexandria database", "space_group": "P2_1/c", "cell": {"a": 5.957, "b": 6.215, "c": 10.421, "beta": 123.5}, "sites": [["Ag", "4e", 0.2625, 0.0543, 0.746], ["Ba", "2a", 0, 0, 0], ["Mg", "2d", 0.5, 0, 0.5], ["F", "4e", 0.1618, 0.0888, 0.2891], ["F", "4e", 0.2763, 0.6563, 0.0565], ["F", "4e", 0.4414, 0.2268, 0.0874]]}}, "values": {"formation_energy_eV_per_atom": -2.799, "energy_above_hull_meV_per_atom": 77, "cohesive_energy_eV_per_atom": 4.27, "band_gap_eV": 2.72, "gap_is_direct": false, "least_direct_gap_eV": 2.82, "density_g_per_cm3": 5.37, "volume_Å3_per_atom": 15.2, "magnetic_order": "none", "dimensions_of_bonding": 3, "is_polar": false, "nearest_neighbours_Å": {"Mg–F": 1.95, "Ag–F": 2.35, "Ba–F": 2.52}, "neighbours": {"Ag": "6 F at 2.35 to 2.72 Å [1 more F at 3.11 Å]", "Ba": "6 F (2 at 2.52, 2 at 2.62 and 2 at 2.66 Å) [BaF₆ octahedron, angles 76 to 104°]", "Mg": "6 F (2 at 1.95, 2 at 2.01 and 2 at 2.03 Å) [MgF₆ octahedron]", "F1": "1 Mg at 2.01 Å, 2 Ag at 2.36 and 2.47 Å and 1 Ba at 2.62 Å", "F2": "1 Mg at 1.95 Å, 2 Ag at 2.38 and 2.72 Å and 1 Ba at 2.52 Å", "F3": "1 Mg at 2.03 Å, 2 Ag at 2.35 and 2.67 Å and 1 Ba at 2.66 Å"}, "shortest_distances_of_other_pairs_Å": {"Ag–Ba": 3.46, "Ag–Mg": 3.49}, "lowest_mixture_of_other_formulas": [{"formula": "Ba2Mg3F10", "space_group": "C2/m", "share_of_atoms": 0.5, "formation_energy_eV_per_atom": -3.988, "structure_is_from": "the Materials Project"}, {"formula": "AgF", "space_group": "P6_3/mmc", "share_of_atoms": 0.4, "formation_energy_eV_per_atom": -1.159, "structure_is_from": "our own calculations"}, {"formula": "BaF2", "space_group": "Fm-3m", "share_of_atoms": 0.1, "formation_energy_eV_per_atom": -4.183, "structure_is_from": "the Materials Project"}], "energy_above_that_mixture_meV_per_atom": 77}, "notes_on_the_results": {"notes": ["Through its 6 F, Ag shares a face with 1 Ba, edges with 1 Ag and 2 Mg, and corners with 4 Ag (Ag–F–Ag 112 to 130°), 3 Ba and 2 Mg. Through its 6 F, Ba shares faces with 2 Ag, and corners with 6 Ag and 6 Mg. Through its 6 F, Mg shares edges with 4 Ag, and corners with 4 Ag and 6 Ba.", "The AgF in the mixture lies 20 meV per atom below a measured form, which is in space group Fm-3m (COD 9008598).", "No moments survive from a start with parallel spins.", "The band gap is indirect, from a point near k = (0.39, 0, −0.17) to Γ. The least direct gap lies at Γ. Here k is in the reciprocal axes of the conventional cell."]}, "run_times": {"relaxation_and_ground_state": ["The learned potential PET-MAD, first guess at the structure, which DFT may not use (20 atoms): 12 s on 4 vCPUs (Intel Xeon).", "r²SCAN single point (20 atoms, 36 k-points, spin-polarised): 26 s on 4 vCPUs (AMD EPYC).", "r²SCAN single point (20 atoms, 140 k-points): 12 s on 16 vCPUs (AMD EPYC).", "r²SCAN relaxation (20 atoms, 36 k-points, 7 steps): 14 s on 16 vCPUs (AMD EPYC).", "r²SCAN single point with band energies (20 atoms, 36 k-points, bands at 94 k-points): 15 s on 16 vCPUs (AMD EPYC).", "r²SCAN single point with band energies, 2 runs (20 atoms, 36 k-points): 21 s (bands at 21 k-points) and 21 s (bands at 10 k-points) on 4 vCPUs (AMD EPYC).", "Together these used 16 vCPU-minutes."]}}